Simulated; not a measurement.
{"formula": "Sc3FeAl3Sn2", "space_group": "P-62m", "property": "relaxed structure and formation energy", "method": {"name": "r²SCAN", "program": "dft", "known_error": "On magnetic metals in our tests, it missed measured formation enthalpies by 0.08 eV per atom and volumes by 2% on average. Its competing phases and elements may have used any of our builds. Put on one zero, their energies agreed within 0.13 meV per atom in nine of ten, but about one magnetic run in fifty ended in another state."}, "notes": ["A learned potential took the relaxation's first steps, and DFT finished it. No distortion of lower symmetry was looked for, except any that an order of spins or orbitals brings, so the crystal may be unstable against one.", "The values with spin–orbit coupling rest on a further run, with no atom moved and the spins started along c. All the others leave it out.", "The hull is built from a list of measured and predicted phases of these elements, in the same method. Most of those were relaxed by a learned potential and then loosely by DFT, which in a few left the potential's cell as it was.", "In our tests the cohesive energies of 22 transition metals missed by 0.4 eV per atom on average, and a compound carries its elements' errors in proportion.", "Our list of phases has no other structure of this formula, so none was compared.", "r²SCAN puts the magnetic metals Cr, Fe and Co too low in energy beside many of their compounds, so one that has been made can seem unstable, most of all where that element is among its competing phases. In our tests, the formation energies of CoSb, Co₂P, Zr₂Co, HfCo₂, FeGe, FeSi and Cr₃Si lay about 0.1 to 0.2 eV per atom above measured ones, but those of Pt's alloys with Cr or Fe (CrPt₃, FePt, FePt₃ and Fe₃Pt) lay about as far below. r²SCAN puts grey tin, the reference for Sn, about 0.1 eV per atom too far below white tin, the metal (against the real difference in Mehl et al., arXiv:2010.07168). So a metal's formation energy can be about 0.1 eV too high for each Sn atom, as our fit to measured intermetallics also finds, with a wide scatter. That changes its energy above the hull only where elemental Sn is a competing phase.", "r²SCAN can give a metal moments that are too large, or that the real one lacks, and can choose the wrong order."], "caution": "Some of these results are doubtful; see the notes after them.", "values": {"formation_energy_eV_per_atom": -0.514, "energy_above_hull_meV_per_atom": 48, "cohesive_energy_eV_per_atom": 4.3, "band_gap_eV": 0.0, "states_at_fermi_level_per_eV_per_atom": 0.11, "unenhanced_sommerfeld_coefficient_mJ_per_K2_per_mol_of_atoms": 0.27, "density_g_per_cm3": 4.88, "volume_Å3_per_atom": 19.25, "magnetic_order": "antiferromagnetic", "kind_of_order_is_decided_in_this_method": true, "net_moment_μB_per_formula_unit": 0.0, "formation_energy_with_spin_orbit_eV_per_atom": -0.516, "band_gap_with_spin_orbit_eV": 0.0, "states_at_fermi_level_with_spin_orbit_per_eV_per_atom": 0.12, "dimensions_of_bonding": 3, "is_polar": false, "nearest_neighbours_Å": {"Fe–Al": 2.56, "Sc–Fe": 2.67, "Al–Sn": 2.81}, "neighbours": {"Sc": "1 Fe at 2.67 Å, 4 Sn at 2.99 Å and 6 Al (4 at 3.09 and 2 at 3.46 Å)", "Fe": "6 Al at 2.56 Å and 3 Sc at 2.67 Å", "Al": "2 Fe at 2.56 Å, 2 Al at 2.67 Å, 2 Sn at 2.81 Å and 6 Sc (4 at 3.09 and 2 at 3.46 Å)", "Sn": "3 Al at 2.81 Å and 6 Sc at 2.99 Å"}, "shortest_distances_of_other_pairs_Å": {"Sc–Sc": 3.78}, "lowest_mixture_of_other_formulas": [{"formula": "Sc11Al2Sn8", "space_group": "I4/mmm", "share_of_atoms": 0.417, "formation_energy_eV_per_atom": -0.707, "structure_is_by_analogy": true}, {"formula": "ScFe4Al8", "space_group": "I4/mmm", "share_of_atoms": 0.361, "formation_energy_eV_per_atom": -0.369, "structure_is_from": "the Materials Project"}, {"formula": "ScSn", "space_group": "I4_1/amd", "share_of_atoms": 0.127, "formation_energy_eV_per_atom": -0.695, "structure_is_by_analogy": true}, {"formula": "ScAl3", "space_group": "Pm-3m", "share_of_atoms": 0.095, "formation_energy_eV_per_atom": -0.481, "structure_is_from": "the Materials Project"}], "energy_above_that_mixture_meV_per_atom": 48}, "structure": {"cell": {"a": 6.991, "c": 4.092}, "sites": [["Sc", "3f", 0.3812, 0, 0], ["Fe", "1a", 0, 0, 0], ["Al", "3g", 0.7799, 0, 0.5], ["Sn", "2d", "1/3", "2/3", 0.5]], "relaxed_in": "r²SCAN", "before_relaxation": {"source": "a calculated one from the Alexandria database", "space_group": "P-62m", "cell": {"a": 6.993, "c": 4.109}, "sites": [["Sc", "3f", 0.3799, 0, 0], ["Fe", "1a", 0, 0, 0], ["Al", "3g", 0.7806, 0, 0.5], ["Sn", "2d", "1/3", "2/3", 0.5]]}}, "notes_on_the_results": {"notes": ["The states at the Fermi level are averaged over about 0.1 eV. Its bands overlap so little that this average may be what gives it most of them, so they and the Sommerfeld coefficient are only rough.", "The formation energy is relative to hcp Sc (ferromagnetic in r²SCAN, unlike the real metal; the moments lower that metal by about 40 meV per Sc atom), ferromagnetic bcc Fe, fcc Al and grey Sn.", "It has no gap, as the valence and conduction bands overlap, by at least 0.07 eV.", "With spin–orbit coupling it has no gap, as the valence and conduction bands overlap by at least 0.06 eV. Without it there is none, as they overlap by at least 0.07 eV. The two overlaps come from different k-points, so a change in them needn't all be the coupling's."]}, "run_times": {"relaxation_and_ground_state": ["The learned potential PET-OMat, first guess at the structure, which DFT may not use (9 atoms): 9 s on 4 vCPUs (AMD EPYC).", "r²SCAN single point, 7 runs (9 atoms): from 14 s (360 k-points, light settings) to 33 s (360 k-points, spin-polarised, light settings) on 4 vCPUs, summing to 2.9 min.", "r²SCAN single point, 5 runs (18 atoms, spin-polarised): from 16 s (180 k-points, light settings) to 38 s (162 k-points, light settings) on 16 vCPUs (AMD EPYC), summing to 2.2 min.", "r²SCAN relaxation, 2 runs (9 atoms, 243 k-points, 4 steps): 21 to 24 s each on 4 vCPUs.", "r²SCAN relaxation, 3 runs (spin-polarised): from 20 s (9 atoms, 225 k-points, 7 steps) to 31 s (18 atoms, 5×5×5 k-mesh, 6 steps) on 16 vCPUs (AMD EPYC), summing to 72 s.", "r²SCAN single point with band energies, 3 runs (18 atoms, 256 k-points, spin-polarised): from 35 s (bands at 22 k-points) to 57 s (bands at 103 k-points) on 16 vCPUs (AMD EPYC), summing to 2.1 min.", "r²SCAN single point with density of states (18 atoms, 75 k-points, 600-point k-mesh for the density of states, spin-polarised): 46 s on 16 vCPUs (AMD EPYC).", "r²SCAN+SOC single point with density of states (18 atoms, 75 k-points, 600-point k-mesh for the density of states): 7.4 min on 16 vCPUs (AMD EPYC).", "r²SCAN+SOC single point with band energies (18 atoms, 75 k-points, bands at 11 k-points): 37 s on 16 vCPUs (AMD EPYC).", "Together these used 4.1 vCPU-hours."]}}